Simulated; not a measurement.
{"formula": "YPt2In2", "space_group": "P4/nmm", "property": "relaxed structure and formation energy", "method": {"name": "r²SCAN", "program": "our DFT code", "known_error": "On alloys and other crystals with few anions or none in our tests, it missed measured formation enthalpies by 0.05 eV per atom and volumes by 1.5% on average. Its competing phases and elements may have used any of our builds. Put on one zero, their energies agreed within 0.13 meV per atom in nine of ten, but about one magnetic run in fifty ended in another state."}, "notes": ["The values with spin–orbit coupling rest on a further run, with no atom moved. All the others leave it out. In our tests on six compounds, our DFT code and VASP differed by 0.01 eV per atom on average in the coupling's effect on the formation energy.", "The hull is built from a list of measured and predicted phases of these elements, in the same method. Most of those were relaxed by a learned potential and then loosely by DFT, which in a few left the potential's cell as it was.", "In our tests the cohesive energies of 22 transition metals missed by 0.4 eV per atom on average, and a compound carries its elements' errors in proportion.", "The states at the Fermi level are averaged over about 0.1 eV.", "A label such as Pt1 counts that element's sites, in the structure's order.", "The formation energy is relative to hcp Y (ferromagnetic in r²SCAN, unlike the real metal; the moments lower that metal by about 40 meV per Y atom), fcc Pt and tetragonal In."], "caution": "Some of these results are doubtful; see the notes after them.", "structure": {"origin_choice": 2, "cell": {"a": 4.179, "c": 12.239}, "sites": [["Y", "2c", 0.25, 0.25, 0.2671], ["Pt", "2a", 0.75, 0.25, 0], ["Pt", "2c", 0.25, 0.25, 0.6515], ["In", "2b", 0.75, 0.25, 0.5], ["In", "2c", 0.25, 0.25, 0.865]], "relaxed_in": "r²SCAN", "before_relaxation": {"source": "a guess, made by putting other elements into a known structure and scaling its cell", "space_group": "P4/nmm", "origin_choice": 2, "cell": {"a": 4.332, "c": 11.616}, "sites": [["Y", "2c", 0.25, 0.25, 0.2502], ["Pt", "2a", 0.75, 0.25, 0], ["Pt", "2c", 0.25, 0.25, 0.6406], ["In", "2b", 0.75, 0.25, 0.5], ["In", "2c", 0.25, 0.25, 0.865]]}}, "values": {"formation_energy_eV_per_atom": -0.797, "energy_above_hull_meV_per_atom": 153, "cohesive_energy_eV_per_atom": 4.85, "band_gap_eV": 0.0, "states_at_fermi_level_per_eV_per_atom": 0.44, "unenhanced_sommerfeld_coefficient_mJ_per_K2_per_mol_of_atoms": 1.04, "density_g_per_cm3": 11.01, "volume_Å3_per_atom": 21.37, "magnetic_order": "none", "formation_energy_with_spin_orbit_eV_per_atom": -0.777, "band_gap_with_spin_orbit_eV": 0.0, "states_at_fermi_level_with_spin_orbit_per_eV_per_atom": 0.44, "dimensions_of_bonding": 3, "is_polar": false, "nearest_neighbours_Å": {"Pt–In": 2.61, "Y–Pt": 3.12}, "neighbours": {"Y": "4 Pt at 3.12 Å and 8 In (4 at 3.37 and 4 at 3.53 Å)", "Pt1": "4 In at 2.66 Å and 4 Pt at 2.95 Å", "Pt2": "5 In (1 at 2.61 and 4 at 2.79 Å) and 4 Y at 3.12 Å", "In1": "4 Pt at 2.79 Å, 4 In at 2.95 Å and 4 Y at 3.53 Å [cuboctahedron]", "In2": "5 Pt (1 at 2.61 and 4 at 2.66 Å) and 4 Y at 3.37 Å"}, "lowest_mixture_of_other_formulas": [{"formula": "YPt2In", "space_group": "P6_3/mmc", "share_of_atoms": 0.4, "formation_energy_eV_per_atom": -1.073, "structure_is_from": "the Materials Project"}, {"formula": "PtIn2", "space_group": "Fm-3m", "share_of_atoms": 0.3, "formation_energy_eV_per_atom": -0.608, "structure_is_from": "the Materials Project"}, {"formula": "YPtIn", "space_group": "P-62m", "share_of_atoms": 0.3, "formation_energy_eV_per_atom": -1.126, "structure_is_from": "the Materials Project"}], "energy_above_that_mixture_meV_per_atom": 153}, "notes_on_the_results": {"notes": ["DFT reaches this structure both by itself and after a learned potential has taken the relaxation's first steps. No distortion of lower symmetry was looked for, except any that an order of spins or orbitals brings, so the crystal may be unstable against one.", "Another structure of this formula, one built by analogy with a form of CePt₂In₂, in space group P2_1/m, lies 129 meV per atom below the crystal. That structure has a formation energy of −0.926 eV per atom and 20.3 Å³ per atom, and is listed with 20 atoms in its primitive cell. On its own mesh of k-points, that structure's gap is zero in r²SCAN.", "No lower state came from starting with parallel or opposed spins."]}, "run_times": {"relaxation_and_ground_state": ["The learned potential PET-MAD, first guess at the structure, which DFT may not use (10 atoms): 15 s on 4 vCPUs (Intel Xeon).", "Our DFT code, r²SCAN single point, 10 runs: from 12 s (10 atoms, 144 k-points, light settings) to 46 s (20 atoms, 72 k-points, spin-polarised, light settings) on 4 vCPUs (Intel Xeon), summing to 4.1 min.", "Our DFT code, r²SCAN single point, 2 runs (20 atoms, 72 k-points, spin-polarised, light settings): 23 to 24 s each on 16 vCPUs (Intel Xeon).", "Our DFT code, r²SCAN relaxation (10 atoms, 243 k-points, 5 steps): 8 s on 16 vCPUs (Intel Xeon).", "Our DFT code, r²SCAN relaxation (10 atoms, 100 k-points, 6 steps): 25 s on 4 vCPUs (Intel Xeon).", "Our DFT code, r²SCAN single point with band energies (10 atoms, 196 k-points, bands at 121 k-points): 11 s on 16 vCPUs (Intel Xeon).", "Our DFT code, r²SCAN single point with density of states (10 atoms, 147 k-points, 1,176-point k-mesh for the density of states): 7 s on 16 vCPUs (Intel Xeon).", "Our DFT code, r²SCAN+SOC single point with density of states (10 atoms, 147 k-points, 1,176-point k-mesh for the density of states): 42 s on 16 vCPUs (Intel Xeon).", "Together these used 50 vCPU-minutes."]}}